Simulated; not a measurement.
{"formula": "KScS4", "space_group": "P4/nbm", "property": "band gap", "method": {"name": "HSE06, without phonons or spin–orbit coupling, but for the values that name the coupling", "program": "dft", "known_error": "In our tests on 150 semiconductors to which it gave 1 to 4 eV, HSE06 missed the measured gap by 0.3 eV on average, and was up to about 1 eV too narrow in ionic ones."}, "notes": ["HSE06's band edges were sought on its k-mesh, at points where the ground state's bands lie at or near their edges, and where its own levels pointed to a narrower gap. So a place that symmetry doesn't fix is usually taken from those bands, and is only rough.", "Coordinates of k are in the reciprocal axes of the conventional cell."], "structure": {"origin_choice": 2, "cell": {"a": 5.741, "c": 7.792}, "sites": [["K", "2a", 0.25, 0.25, 0], ["Sc", "2b", 0.25, 0.25, 0.5], ["S", "8m", 0.1207, 0.8793, 0.3038]], "relaxed_in": "r²SCAN", "starting_structure": "a calculated one from the Alexandria database"}, "values": {"band_gap_eV": 1.57, "gap_type": "indirect", "valence_top_at": "Γ", "conduction_bottom_at": "near k = (0.29, 0.29, 0)", "least_direct_gap_eV": 1.93, "least_direct_gap_at": "Γ", "band_gap_with_spin_orbit_eV": 1.57}, "ground_state": {"method": "r²SCAN", "program": "dft", "energy_above_hull_meV_per_atom": 51, "band_gap_eV": 0.95, "magnetic_order": "none"}, "notes_on_the_results": {"notes": ["Spin–orbit coupling doesn't change the gap in r²SCAN on this structure, and so is taken not to change HSE06's."]}, "run_times": {"this_property": ["HSE06 single point with band energies (12 atoms, 64 k-points, bands at 1 k-point): 17 s on 16 vCPUs (Intel Xeon).", "r²SCAN+SOC single point with band energies (12 atoms, 64 k-points, with a search for the band edges over many further k-points): 20 s on 16 vCPUs (Intel Xeon).", "Together these used 9.9 vCPU-minutes.", "Of these, the runs added for a study of the band edges with spin–orbit coupling (methods run: r²SCAN+SOC) used 5.3 vCPU-minutes.", "A calculation may also rest on runs that weren't added for it."]}}